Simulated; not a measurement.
{"formula": "SrCeBr6", "space_group": "C2/m", "property": "relaxed structure and formation energy", "method": {"name": "r²SCAN+rVV10", "program": "dft", "known_error": "On layered crystals in our tests, it missed measured formation enthalpies by 0.08 eV per atom and volumes by 1.9% on average. Its competing phases and elements may have used any of our builds. Put on one zero, their energies agreed within 0.13 meV per atom in nine of ten, but about one magnetic run in fifty ended in another state."}, "notes": ["The hull is built from a list of measured and predicted phases of these elements, in the same method. Most of those were relaxed by a learned potential and then loosely by DFT, which in a few left the potential's cell as it was.", "A label such as Br1 counts that element's sites, in the structure's order.", "The formation energy is relative to fcc Sr (ferromagnetic in r²SCAN+rVV10, unlike the real metal; the moments lower that metal by about 8 meV per Sr atom), fcc Ce and solid Br₂.", "r²SCAN leaves the 4f electron of trivalent Ce at the Fermi level, which can make an insulator a metal. A partly filled 4f shell has several states in r²SCAN, and a calculation can end in one that is up to 0.1 eV per atom above the lowest.", "The gap of a halide in r²SCAN+rVV10 is typically 25 to 35% too narrow, by our tests."], "caution": "Some of these results are doubtful; see the notes after them.", "structure": {"cell": {"a": 7.297, "b": 11.535, "c": 7.164, "beta": 106.05}, "sites": [["Sr", "2a", 0, 0, 0], ["Ce", "2d", 0, 0.5, 0.5], ["Br", "4i", 0.2395, 0, 0.7169], ["Br", "8j", 0.2162, 0.332, 0.7446]], "relaxed_in": "r²SCAN+rVV10", "before_relaxation": {"source": "a calculated one from the Alexandria database", "space_group": "C2/m", "cell": {"a": 7.359, "b": 12.912, "c": 7.327, "beta": 105.98}, "sites": [["Sr", "2a", 0, 0, 0], ["Ce", "2d", 0, 0.5, 0.5], ["Br", "4i", 0.2547, 0, 0.7301], ["Br", "8j", 0.2254, 0.3496, 0.7345]]}}, "values": {"formation_energy_eV_per_atom": -1.956, "energy_above_hull_meV_per_atom": 49, "cohesive_energy_eV_per_atom": 3.85, "band_gap_eV": 1.3, "gap_is_direct": true, "least_direct_gap_eV": 1.3, "density_g_per_cm3": 4.05, "volume_Å3_per_atom": 36.22, "magnetic_order": "none", "dimensions_of_bonding": 2, "is_polar": false, "nearest_neighbours_Å": {"Ce–Br": 2.77, "Sr–Br": 3.02}, "neighbours": {"Sr": "6 Br (2 at 3.02 and 4 at 3.05 Å) [SrBr₆ octahedron, angles 79 to 101°]", "Ce": "6 Br (2 at 2.77 and 4 at 2.79 Å) [CeBr₆ octahedron]", "Br1": "1 Ce at 2.77 Å and 1 Sr at 3.02 Å", "Br2": "1 Ce at 2.79 Å and 1 Sr at 3.05 Å"}, "lowest_mixture_of_other_formulas": [{"formula": "CeBr4", "space_group": "I4_1/a", "share_of_atoms": 0.625, "formation_energy_eV_per_atom": -1.754, "structure_is_by_analogy": true}, {"formula": "SrBr2", "space_group": "P4/n", "share_of_atoms": 0.375, "formation_energy_eV_per_atom": -2.424, "structure_is_from": "the Materials Project"}], "energy_above_that_mixture_meV_per_atom": 49}, "notes_on_the_results": {"notes": ["DFT reaches this structure both by itself and after a learned potential has taken the relaxation's first steps. No distortion of lower symmetry was looked for, except any that an order of spins or orbitals brings, so the crystal may be unstable against one.", "Through its 6 Br, Sr shares edges with 2 Ce, and corners with 2 Ce. Through its 6 Br, Ce shares edges with 2 Sr, and corners with 2 Sr.", "The strongest bonds, judged by their lengths, form layers, and the shortest contact between those is Br–Br at 3.84 Å.", "Another structure of this formula, one built by analogy with a form of SrUI₆, in space group C2/c, lies 7 meV per atom below the crystal. That structure has a formation energy of −1.964 eV per atom and 37.6 Å³ per atom, and is listed with 16 atoms in its primitive cell. On its own mesh of k-points, that structure's gap is 1.4 eV in r²SCAN+rVV10.", "No moments survive from a start with parallel spins.", "The band gap is direct, at the zone-boundary point k = (0, 0, 0.5). The conduction bands are as low at the zone-boundary point k = (0, 1, 0.5), to within 0.01 eV. Here k is in the reciprocal axes of the conventional cell.", "Its Ce comes out tetravalent, with no moment, which is doubtful in a compound without N, O, F or Cl: in our tests Ce was trivalent in all 30 such compounds that had a gap and a measured structure, though most of their formulas ask for that. So the real crystal, if it exists, may have moments on Ce, and then a narrower gap or none, whatever the method's usual error."]}, "run_times": {"relaxation_and_ground_state": ["The learned potential PET-MAD, first guess at the structure, which DFT may not use (8 atoms): 21 s on 4 vCPUs (AMD EPYC).", "r²SCAN+rVV10 single point, 2 runs (8 atoms, 30 k-points, spin-polarised): 16 to 17 s each on 4 vCPUs (Intel Xeon).", "r²SCAN+rVV10 relaxation, 3 runs (8 atoms): from 13 s (3×3×3 k-mesh, 4 steps) to 21 s (30 k-points, 7 steps) on 4 vCPUs (Intel Xeon), summing to 48 s.", "r²SCAN+rVV10 relaxation (8 atoms, 150 k-points, 2 steps): 8 s on 16 vCPUs (Intel Xeon).", "r²SCAN+rVV10 single point with band energies (8 atoms, 30 k-points, bands at 79 k-points): 10 s on 16 vCPUs (Intel Xeon).", "r²SCAN+rVV10 single point with band energies (8 atoms, 30 k-points, bands at 12 k-points): 11 s on 4 vCPUs (Intel Xeon).", "Together these used 12 vCPU-minutes."]}}